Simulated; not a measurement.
{"formula": "SrYAuSe3", "space_group": "Cmcm", "property": "lattice thermal conductivity", "of": {"temperature_K": 300}, "method": {"name": "harmonic phonons by finite displacements in r²SCAN+rVV10", "program": "Our DFT code for the forces and phonopy 4.13 for the interpolation, with our own scripts for the force constants and sums", "known_error": "In our tests of r²SCAN, 11 of 136 crystals with a measured structure had an imaginary mode, and in 7 crystals whose lowest mode was at 20i to 73i cm⁻¹, VASP's lay within 9 cm⁻¹ of it."}, "notes": ["Wavevectors q are in the reciprocal axes of the conventional cell. After ≡ comes the shortest equivalent one.", "The values leave out spin–orbit coupling.", "The remaining notes are on the crystal's structure and ground state.", "The gap in r²SCAN+rVV10 is typically 20 to 30% too narrow, by our tests."], "values": {"conductivity_W_per_m_K": null}, "structure": {"cell": {"a": 4.124, "b": 13.713, "c": 10.616}, "sites": [["Sr", "4c", 0, 0.2426, 0.25], ["Y", "4a", 0, 0, 0], ["Au", "4c", 0, 0.5334, 0.25], ["Se", "4c", 0, 0.9109, 0.25], ["Se", "8f", 0, 0.3566, 0.5533]], "relaxed_in": "r²SCAN+rVV10", "starting_structure": "a calculated one from the Alexandria database"}, "ground_state": {"method": "r²SCAN+rVV10", "program": "our DFT code", "energy_above_hull_meV_per_atom": 50, "magnetic_order": "none"}, "notes_on_the_results": {"notes": ["No conductivity was calculated, since the Boltzmann equation needs every phonon to be real.", "There are imaginary modes at 4 of the 6 wavevectors that were calculated. The lowest calculated mode is 20i cm⁻¹ at the zone-boundary point q = (1, 0, 0) ≡ (0, 1, 0). It has 79% of its kinetic energy on Au and 15% on Se, and moves the atoms mostly along a. Au moves furthest. So the crystal would probably distort at 0 K, unless zero-point motion prevents it. Heat can make such a structure stable, which harmonic phonons can't show."]}, "run_times": {"this_property": ["Our DFT code, r²SCAN+rVV10 single point (12 atoms, 96 k-points): 39 s on 4 vCPUs (Intel Xeon).", "Our DFT code, r²SCAN+rVV10 single point, 55 runs: from 11 s (12 atoms, 96 k-points) to 79 s (24 atoms, 48 k-points) on 16 vCPUs, summing to 35 min.", "Our DFT code, r²SCAN DFPT permittivity and Born charges with their ground state (12 atoms, 81 k-points, further k-points of its own for the field's response): 63 s on 16 vCPUs (Intel Xeon).", "phonopy, phonon spectrum and thermal properties from given force constants (12 atoms): 4 s on 4 vCPUs (AMD EPYC).", "phonopy, phonon density of states from given force constants (12 atoms): 2 s on 4 vCPUs (AMD EPYC).", "Together these used 9.8 vCPU-hours."]}}